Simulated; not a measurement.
{"series": "Ir(cyclo[C(CH2)CHCHCHCH])(cod)* → Ir(cod)* + cyclo[C(CH2)CHCHCHCH]* (cod is 1,5-cyclooctadiene, C8H12), on the clean faces of conductors", "what_changes": "the face", "about": "These values are gathered from the members' own records, and the series may have further members that aren't given here. A pair of members is compared in the methods that have both. The methods disagree on it if two put it in opposite orders, each by more than any stated margin, and it's otherwise too close to tell if one is within that margin. Signs are counted likewise. A percentage is null where the mean size is within the margin. Agreement between methods doesn't show that they're right.", "quantities": [{"quantity": "the reaction's energy, in eV", "methods_and_checks": ["Plane-wave PAW DFT. rev-vdW-DF2 made the structures and vibrations, from starts that learned potentials proposed, and r²SCAN+rVV10, optB88-vdW and RPBE are single points on those structures. optB88-vdW is close kin to rev-vdW-DF2, so their agreement shows little, and RPBE has no dispersion, so it binds large fragments too weakly. A star marks what is adsorbed. Each fragment is alone in its cell on a clean face, where a film that grows is crowded and rough. Energies are electronic, with no zero-point energy unless they say so. Against 9 binding energies of H, O and small molecules on Ru, Rh and Ir, derived from measurements, the mean absolute error was 0.33 eV (29% of the mean size) in rev-vdW-DF2, 0.49 (43%) in r²SCAN+rVV10, 0.33 (29%) in optB88-vdW and 0.29 (25%) in RPBE. In rev-vdW-DF2, all of them were too strong. RPBE's error is mostly that of NH₃ and two alkanes, which it binds too weakly or not at all. In rev-vdW-DF2, 7 differences between them of over 0.2 eV (0.61 on average) were 25% off, and 100% had the right sign. So rev-vdW-DF2 missed our pass mark (0.2 eV and 25%, with differences under 50% off and 85% right in sign). Trends between faces are barely tested. No measured case had a halogen, a precursor or a large ligand, or was on Mo or a compound. In all 26 whole reactions that were checked against tabulated enthalpies (of metal halides, carbonyls and RuO₄), all four methods put the way from the gaseous precursor to the film too far uphill, by a mean 1.6 to 1.9 eV a molecule (47% to 57% of the mean size). Their spread doesn't show this error, and how it's shared among the steps is unknown."], "members": [{"member": "Ir(100)", "note": "Ir(cyclo[C(CH2)CHCHCHCH])(cod)* has a ring that lies on the slab, and holds its Ir by only one carbon, so it's well on the way to splitting.", "rev-vdW-DF2": -0.97, "r²SCAN+rVV10": -0.92, "optB88-vdW": -1.11, "RPBE": -1.69}, {"member": "Ir(111)", "note": "Ir(cyclo[C(CH2)CHCHCHCH])(cod)* has a ring that lies on the slab, and holds its Ir by only one carbon, so it's well on the way to splitting.", "rev-vdW-DF2": -0.49, "r²SCAN+rVV10": -0.54, "optB88-vdW": -0.5, "RPBE": -0.85}, {"member": "Ir(211)", "note": "Ir(cyclo[C(CH2)CHCHCHCH])(cod)* has a ring that lies on the slab, and holds its Ir by only one carbon, so it's well on the way to splitting.", "rev-vdW-DF2": -1.09, "r²SCAN+rVV10": -1.13, "optB88-vdW": -1.15, "RPBE": -1.62}], "agreement": {"margin": 0.05, "all methods but RPBE": {"on_each_member's_sign": {"agree": 3, "disagree": 0}, "on_each_pair's_order": {"agree": 2, "disagree": 0, "too_close_to_tell": 1}}, "all methods": {"on_each_member's_sign": {"agree": 3, "disagree": 0}, "on_each_pair's_order": {"agree": 2, "disagree": 1}}, "r²SCAN+rVV10 against rev-vdW-DF2": {"on_each_member's_sign": {"agree": 3, "disagree": 0}, "on_each_pair's_order": {"agree": 3, "disagree": 0}, "mean_difference": -0.0133, "mean_absolute_difference_as_percent_of_the_mean_size": 5.5, "mean_absolute_difference_in_changes_between_members_as_percent_of_their_mean_size": 16.7}, "optB88-vdW against rev-vdW-DF2": {"on_each_member's_sign": {"agree": 3, "disagree": 0}, "on_each_pair's_order": {"agree": 2, "disagree": 0, "too_close_to_tell": 1}, "mean_difference": -0.07, "mean_absolute_difference_as_percent_of_the_mean_size": 8.2, "mean_absolute_difference_in_changes_between_members_as_percent_of_their_mean_size": 21.7}, "RPBE against rev-vdW-DF2": {"on_each_member's_sign": {"agree": 3, "disagree": 0}, "on_each_pair's_order": {"agree": 2, "disagree": 1}, "mean_difference": -0.537, "mean_absolute_difference_as_percent_of_the_mean_size": 63.1, "mean_absolute_difference_in_changes_between_members_as_percent_of_their_mean_size": 60.0}}}, {"quantity": "the barrier, as the rise from the reactants to the highest of them, the top and the products, in eV", "methods_and_checks": ["Plane-wave PAW DFT. rev-vdW-DF2 made the structures and vibrations, from starts that learned potentials proposed, and r²SCAN+rVV10, optB88-vdW and RPBE are single points on those structures. optB88-vdW is close kin to rev-vdW-DF2, so their agreement shows little, and RPBE has no dispersion, so it binds large fragments too weakly. A star marks what is adsorbed. Each fragment is alone in its cell on a clean face, where a film that grows is crowded and rough. Energies are electronic, with no zero-point energy unless they say so. Against 15 barriers of small molecules on Ru, Rh, Ir and NiAl, derived from measurements (three are those of functionals that match molecular beams, one of them RPBE), the mean absolute error was 0.41 eV (46% of the mean size) in rev-vdW-DF2, 0.50 (55%) in r²SCAN+rVV10, 0.35 (39%) in optB88-vdW and 0.16 (18%) in RPBE. On average rev-vdW-DF2 put the 7 from the gas 0.56 eV (77%) too low, the 5 splittings on the surface 0.29 eV (31%) too low and the 3 recombinations 0.28 eV (22%) too high. In rev-vdW-DF2, 29 differences between them of over 0.2 eV (0.87 on average) were 58% off, and 86% had the right sign. So rev-vdW-DF2 missed our pass mark (0.2 eV and 25%, with differences under 50% off and 85% right in sign). RPBE met it. Trends between faces are barely tested. No measured case had a halogen, a precursor or a large ligand, or was on Mo or a silicide. In all 26 whole reactions that were checked against tabulated enthalpies (of metal halides, carbonyls and RuO₄), all four methods put the way from the gaseous precursor to the film too far uphill, by a mean 1.6 to 1.9 eV a molecule (47% to 57% of the mean size). Their spread doesn't show this error, and how it's shared among the steps is unknown."], "members": [{"member": "Ir(100)", "note": "Ir(cyclo[C(CH2)CHCHCHCH])(cod)* has a ring that lies on the slab, and holds its Ir by only one carbon, so it's well on the way to splitting.", "rev-vdW-DF2": 0.52, "r²SCAN+rVV10": 0.59, "optB88-vdW": 0.38, "RPBE": 0.15}, {"member": "Ir(111)", "note": "Ir(cyclo[C(CH2)CHCHCHCH])(cod)* has a ring that lies on the slab, and holds its Ir by only one carbon, so it's well on the way to splitting.", "rev-vdW-DF2": 0.43, "r²SCAN+rVV10": 0.5, "optB88-vdW": 0.41, "RPBE": 0.37}, {"member": "Ir(211)", "note": "Ir(cyclo[C(CH2)CHCHCHCH])(cod)* has a ring that lies on the slab, and holds its Ir by only one carbon, so it's well on the way to splitting.", "rev-vdW-DF2": 0.37, "r²SCAN+rVV10": 0.42, "optB88-vdW": 0.36, "RPBE": 0.25}], "agreement": {"margin": 0.05, "all methods but RPBE": {"on_each_member's_sign": {"agree": 3, "disagree": 0}, "on_each_pair's_order": {"agree": 0, "disagree": 0, "too_close_to_tell": 3}}, "all methods": {"on_each_member's_sign": {"agree": 3, "disagree": 0}, "on_each_pair's_order": {"agree": 0, "disagree": 2, "too_close_to_tell": 1}}, "r²SCAN+rVV10 against rev-vdW-DF2": {"on_each_member's_sign": {"agree": 3, "disagree": 0}, "on_each_pair's_order": {"agree": 3, "disagree": 0}, "mean_difference": 0.0633, "mean_absolute_difference_as_percent_of_the_mean_size": 14.4, "mean_absolute_difference_in_changes_between_members_as_percent_of_their_mean_size": 13.3}, "optB88-vdW against rev-vdW-DF2": {"on_each_member's_sign": {"agree": 3, "disagree": 0}, "on_each_pair's_order": {"agree": 0, "disagree": 0, "too_close_to_tell": 3}, "mean_difference": -0.0567, "mean_absolute_difference_as_percent_of_the_mean_size": 12.9, "mean_absolute_difference_in_changes_between_members_as_percent_of_their_mean_size": 86.7}, "RPBE against rev-vdW-DF2": {"on_each_member's_sign": {"agree": 3, "disagree": 0}, "on_each_pair's_order": {"agree": 1, "disagree": 2}, "mean_difference": -0.183, "mean_absolute_difference_as_percent_of_the_mean_size": 41.7, "mean_absolute_difference_in_changes_between_members_as_percent_of_their_mean_size": 206.7}}}]}